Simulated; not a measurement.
{"formula": "La2Pd2AsPO2", "space_group": "P4mm", "property": "surface energy and work function", "of": {"face": "(1 0 1)", "terminations": ["As, with PdO at 0.60 Å beneath it as cut", "P, with PdO at 0.53 Å beneath it as cut"]}, "method": {"name": "r²SCAN on a slab", "program": "dft", "known_error": "In our r²SCAN tests, work functions were 0.2 eV too low on average and up to 0.7 (37 faces of 16 crystals), and five elements' mean surface energies within 21% of measurement; compounds' are untested."}, "notes": ["The surface stress is rough: in our test on one face of a metal, it went from 0.8 to 1.9 N/m with the mesh and the thickness.", "The cut breaks 5.1 La–As (3.43 Å), 5.1 La–O (2.40 Å), 5.1 La–P (3.46 Å), 5.1 Pd–Pd (2.97 Å), 2.6 Pd–As (2.50 Å) and 2.6 Pd–P (2.38 Å) bonds per nm², for the two new faces together.", "The slab's two sides differ, so its energy and stress are their means, and any pair of numbers is in the order of the terminations.", "The slab is bare and stoichiometric. A learned potential (PET-OMat) chose its cut and starting positions, from which r²SCAN relaxed it, with its middle held. A reconstruction may have been missed, and no other thickness was tried."], "values": {"mean_surface_energy_J_per_m2": 0.87, "work_function_eV": [4.15, 4.21], "mean_tensile_surface_stress_averaged_over_directions_N_per_m": 1.3, "outer_atoms_move_out_from_slab_middle_A": [{"As": 0.13}, {"P": 0.01}]}, "structure": {"cell": {"a": 4.196, "c": 8.33}, "sites": [["La", "1a", 0, 0, 0], ["La", "1b", 0.5, 0.5, 0.2798], ["Pd", "2c", 0.5, 0, 0.6496], ["As", "1a", 0, 0, 0.4854], ["P", "1b", 0.5, 0.5, 0.7855], ["O", "2c", 0.5, 0, 0.14]], "relaxed_in": "r²SCAN", "starting_structure": "a calculated one from the Open Quantum Materials Database", "slab": {"atoms": 24, "thickness_A": 11.2, "surface_cell": {"a": 4.2, "b": 9.33, "gamma": 90.0}}}, "ground_state": {"method": "r²SCAN", "program": "dft", "energy_above_hull_meV_per_atom": 8, "magnetic_order": "none"}, "notes_on_the_results": {"notes": ["Another cut of this face gives 0.92 J/m², as the mean of its two sides."]}, "run_times": {"this_property": ["The learned potential PET-OMat, first guess at the structure, which DFT may not use (8 atoms): 7 s on 4 vCPUs (Intel Xeon).", "The learned potential PET-OMat, screening and relaxations of candidate slabs, 4 runs (at most 112 atoms): from 34 s (1 face) to 4.2 min (13 faces) on 16 vCPUs, summing to 6.0 min.", "r²SCAN relaxation in a fixed cell, 4 runs (cell with vacuum): from 27 s (24 atoms, 36 k-points, 6 steps) to 2.1 min (32 atoms, 45 k-points, 6 steps) on 16 vCPUs, summing to 5.1 min.", "r²SCAN single point, 5 runs: from 18 s (16 atoms, 728 k-points) to 95 s (24 atoms, 78 k-points, cell with vacuum) on 16 vCPUs, summing to 4.6 min.", "r²SCAN single point, 2 runs (8 atoms): 84 s (1,456 k-points) and 2.3 min (1,404 k-points) on 4 vCPUs (Intel Xeon).", "Together these used 4.4 vCPU-hours.", "These runs were for 4 cuts of its faces together."]}}